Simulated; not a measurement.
{"formula": "HfFe6Ge4Si2", "space_group": "P6/mmm", "property": "magnetic moments under pressure", "method": {"name": "r²SCAN, from cells of slightly less and more volume with the shape and atoms relaxed, at 0 K", "program": "dft", "known_error": "In our tests of r²SCAN on three strongly magnetic metals, the net moment's fall with pressure was within 12% of the measured one in two of them, but three times too small in YFe₂, and in 29 crystals whose d ln m/d ln V was 1 or more, another meta-GGA found no magnetic order in half, and typically differed by a factor of two in the rest."}, "notes": ["The values leave out spin–orbit coupling.", "The remaining notes are on the crystal's structure and ground state.", "r²SCAN can give a metal moments that are too large, or that the real one lacks, and can choose the wrong order."], "values": {"log_moment_slope_with_log_volume": 0.92, "hydrostatic_bulk_modulus_GPa": 152}, "structure": {"cell": {"a": 5.003, "c": 8.005}, "sites": [["Hf", "1a", 0, 0, 0], ["Fe", "6i", 0.5, 0, 0.2436], ["Ge", "2d", "1/3", "2/3", 0.5], ["Ge", "2e", 0, 0, 0.3393], ["Si", "2c", "1/3", "2/3", 0]], "relaxed_in": "r²SCAN", "starting_structure": "a calculated one, made by putting other elements into a structure from the Materials Project or the Crystallography Open Database and relaxing it with the learned potential PET-OMat"}, "ground_state": {"method": "r²SCAN", "program": "dft", "energy_above_hull_meV_per_atom": 0, "magnetic_order": "antiferromagnetic"}, "notes_on_the_results": {"notes": ["With 2% less and more volume (steps of 0.02 in ln V), and the shape and atoms relaxed, in the same magnetic order, the pressure changes by +3.19 and −2.91 GPa, which is a bulk modulus of 152 GPa. Each 1% of volume changes a by 0.36% and c by 0.28%.", "The integral of the spin density's size, which is 1.25 μB per atom, changes by −1.87% when squeezed and by +1.82% when stretched, so d ln m/d ln V is 0.92."]}, "run_times": {"this_property": ["r²SCAN relaxation in a fixed cell, 5 runs (13 atoms, 600 k-points, spin-polarised): from 24 s to 57 s (both of those: 3 steps) on 16 vCPUs, summing to 3.3 min."]}}